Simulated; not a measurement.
{"formula": "MgP2", "space_group": "P4_32_12", "property": "point defect", "of": {"defect": "interstitial H"}, "method": {"name": "r²SCAN supercell at one k-point, searched from several starting structures in PBEsol, corrected for its size, and set against HSE06's band edges", "program": "VASP 6.6.1, with our DFT code for the band edges and the permittivity, and pydefect 0.10.1 for the correction", "known_error": "Hydrogen's levels were 0.07 eV from measured ones on average in eight semiconductors; formation energies were 0.5 eV off for Schottky and Frenkel pairs, nearly all in halides, and a like calculation of neutral oxygen vacancies was 0.8 eV off."}, "notes": ["Charges from +1 to −1 were calculated, in a supercell of 96 atoms whose images lie 10.6 Å apart. There, at one mean-value k-point, away from Γ, VASP relaxed 13 defect structures with PBEsol, and then, with r²SCAN, the best at each charge that the defect held. A relaxation stops, often at its first step in the second functional, once it is predicted to gain under 4 meV more in the first or 8 meV in the second, and that gain is counted. One that runs out of steps may have up to 50 meV left. The size correction (after Kumagai and Oba) uses a static permittivity of 8.1 to 8.8 by axis.", "H₂ is taken as no richer than at 1000 K and 1 bar, and all else is at 0 K.", "Only its likeliest places were calculated, so a lower one may have been missed. Only the nearest neighbours are listed, so longer bonds may be left out.", "The remaining notes are on the crystal's structure and ground state.", "The gap in r²SCAN is typically 20 to 30% too narrow, by our tests."], "values": {"host_band_gap_eV": 2.15, "stable_charges": [1, -1], "transition_levels": [{"charges": "+1/-1", "above_valence_band_eV": 1.27, "below_conduction_band_eV": 0.89}], "formation_energy_with_fermi_level_at_valence_band_top_eV": {"+1": 0.33, "0": 2.35, "-1": 2.87}, "formation_energy_with_fermi_level_in_mid_gap_eV": 1.41, "growth_for_these_energies": {"favours_the_defect": "most", "chemical_potentials_from_elements_at_0_K_eV": {"H": -0.71}, "in_equilibrium_with": ["H₂ gas at 1000 K and 1 bar"]}}, "structure": {"cell": {"a": 5.31, "c": 19.639}, "sites": [["Mg", "8b", 0.1256, 0.3535, 0.1991], ["P", "8b", 0.0191, 0.0225, 0.6272], ["P", "8b", 0.196, 0.7199, 0.436]], "relaxed_in": "r²SCAN", "starting_structure": "a guess, made by putting other elements into another crystal's structure, and relaxing or resizing it with learned potentials"}, "ground_state": {"method": "r²SCAN", "program": "our DFT code", "energy_above_hull_meV_per_atom": 60, "magnetic_order": "none"}, "notes_on_the_results": {"notes": ["Aligned by the mean electrostatic potential, HSE06's valence-band top lies 0.32 eV below r²SCAN's, and its conduction-band bottom 0.16 eV above r²SCAN's, whose gap is 1.67 eV with the supercell's settings. Unless it is said below, a deep level stays put while those edges move, so its depth changes by that edge's shift.", "The level (+1/−1) takes more than one electron at once (negative U), and there the charge 0 lies 0.75 eV higher.", "At a charge of +1, it has 1 P at 1.42 Å. At a charge of −1, it has 2 Mg at 1.87 Å."]}, "run_times": {"this_property": ["Our DFT code, r²SCAN single point (24 atoms, 18 k-points): 14 s on 4 vCPUs (AMD EPYC).", "Our DFT code, HSE06 single point with band energies (24 atoms, 18 k-points, bands at 3 k-points): 2.5 min on 16 vCPUs (Intel Xeon).", "Our DFT code, r²SCAN single point with band energies (24 atoms, 36 k-points, bands at 4 k-points): 16 s on 4 vCPUs (AMD EPYC).", "Our DFT code, r²SCAN DFPT Γ-point phonons, permittivity and Born charges with their ground state (24 atoms, 32 k-points, further k-points of its own for the field's response): 2.0 min on 16 vCPUs (AMD EPYC).", "pydefect, finite-size charge corrections, 13 runs: 2 to 3 s each on 4 vCPUs (AMD EPYC), summing to 37 s.", "Its runs, timed or not, include those on the perfect crystal, and any on an element, but not those behind its hull of competing phases."]}}